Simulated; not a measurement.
{"formula": "Ba2HgTeO6", "space_group": "C2/m", "property": "band gap", "method": {"name": "HSE06, without phonons or spin–orbit coupling, but for the values that name the coupling", "program": "dft", "known_error": "In our tests on 150 semiconductors to which it gave 1 to 4 eV, HSE06 missed the measured gap by 0.3 eV on average, and was up to about 1 eV too narrow in ionic ones."}, "notes": ["The change that spin–orbit coupling makes to the gap is from HSE06 made self-consistent with it.", "Coordinates of k are in the reciprocal axes of the conventional cell."], "values": {"band_gap_eV": 2.08, "gap_type": "indirect", "valence_top_at": "zone-boundary point k = (0.5, 0.5, −0.5)", "conduction_bottom_at": "Γ", "least_direct_gap_eV": 2.48, "least_direct_gap_at": "Γ", "band_gap_with_spin_orbit_eV": 2.04, "least_direct_gap_with_spin_orbit_eV": 2.45}, "structure": {"cell": {"a": 10.149, "b": 6.089, "c": 6.243, "beta": 127.38}, "sites": [["Ba", "4i", 0.2494, 0, 0.7503], ["Hg", "2a", 0, 0, 0], ["Te", "2d", 0, 0.5, 0.5], ["O", "4i", 0.2618, 0, 0.1935], ["O", "8j", 0.0332, 0.2774, 0.3185]], "relaxed_in": "r²SCAN", "starting_structure": "a calculated one, made by putting other elements into a structure from the Materials Project or the Crystallography Open Database and relaxing it with the learned potential PET-OMat"}, "ground_state": {"method": "r²SCAN", "program": "dft", "energy_above_hull_meV_per_atom": 0, "band_gap_eV": 1.35, "band_gap_with_spin_orbit_eV": 1.32, "magnetic_order": "none"}, "run_times": {"this_property": ["HSE06 single point with band energies, 2 runs (10 atoms): 9 s (3×3×3 k-mesh, bands at 1 k-point) and 13 s (105 k-points, bands at 3 k-points) on 16 vCPUs.", "HSE06+SOC single point with band energies (10 atoms, 3×3×3 k-mesh, bands at 1 k-point): 29 s on 16 vCPUs (AMD EPYC).", "Together these used 14 vCPU-minutes."]}}